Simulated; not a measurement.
{"formula": "Sc6SeS5", "space_group": "C2/m", "property": "band gap", "method": {"name": "HSE06, without phonons or spin–orbit coupling", "program": "dft", "known_error": "In our tests HSE06 closed several narrow gaps, of up to 0.3 eV, and an optical one of 0.75 eV. A zero can also be false where the real crystal has a lower symmetry."}, "notes": ["The calculation keeps the crystal's symmetry, so it could miss a gap that needs orbitals or charges to order, or atoms to pair."], "structure": {"cell": {"a": 6.432, "b": 11.148, "c": 6.439, "beta": 109.48}, "sites": [["Sc", "4i", 0.2545, 0, 0.735], ["Sc", "8j", 0.2395, 0.3273, 0.7329], ["Se", "2a", 0, 0, 0], ["S", "2d", 0, 0.5, 0.5], ["S", "4g", 0, 0.3331, 0], ["S", "4h", 0, 0.1626, 0.5]], "relaxed_in": "r²SCAN", "starting_structure": "a calculated one from the Alexandria database"}, "values": {"band_gap_eV": 0.0}, "ground_state": {"method": "r²SCAN", "program": "dft", "energy_above_hull_meV_per_atom": 31, "band_gap_eV": 0.0, "magnetic_order": "none"}, "run_times": {"this_property": ["HSE06 single point with band energies (12 atoms, 80 k-points, bands at 12 k-points): 3.4 min on 16 vCPUs (AMD EPYC)."]}}